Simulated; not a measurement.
{"formula": "Ag2VO3F", "space_group": "P2_1/c", "property": "band gap", "method": {"name": "HSE06, without phonons or spin–orbit coupling, but for the values that name the coupling", "program": "dft", "known_error": "In our tests on 25 oxides of early transition metals to which it gave 2 to 4 eV, HSE06 missed the measured gap, mostly an edge of absorption, by 0.4 eV on average, and was usually too wide."}, "notes": ["Coordinates of k are in the reciprocal axes of the conventional cell."], "values": {"band_gap_eV": 2.94, "gap_type": "direct", "valence_top_at": "zone-boundary point k = (0.5, 0, −1)", "conduction_bottom_at": "zone-boundary point k = (0.5, 0, −1)", "least_direct_gap_eV": 2.94, "band_gap_with_spin_orbit_eV": 2.91}, "structure": {"cell": {"a": 5.614, "b": 10.415, "c": 13.689, "beta": 114.56}, "sites": [["Ag", "4e", 0.0808, 0.2456, 0.2741], ["Ag", "4e", 0.1647, 0.5259, 0.4092], ["Ag", "4e", 0.1768, 0.5486, 0.9343], ["Ag", "4e", 0.2622, 0.6991, 0.5859], ["V", "4e", 0.3878, 0.235, 0.0858], ["V", "4e", 0.4321, 0.5167, 0.2144], ["O", "4e", 0.1743, 0.1705, 0.9676], ["O", "4e", 0.1564, 0.6027, 0.1653], ["O", "4e", 0.3008, 0.107, 0.5948], ["O", "4e", 0.298, 0.7238, 0.4037], ["O", "4e", 0.3586, 0.1496, 0.1895], ["O", "4e", 0.3916, 0.0785, 0.8052], ["F", "4e", 0.2125, 0.5606, 0.7539], ["F", "4e", 0.4571, 0.1115, 0.3958]], "relaxed_in": "r²SCAN", "starting_structure": "a measured one from the Crystallography Open Database"}, "ground_state": {"method": "r²SCAN", "program": "dft", "energy_above_hull_meV_per_atom": 0, "band_gap_eV": 1.78, "magnetic_order": "none"}, "notes_on_the_results": {"notes": ["The gap with spin–orbit coupling is HSE06's, less the 0.03 eV that the coupling takes from the gap in r²SCAN on this structure."]}, "run_times": {"this_property": ["HSE06 single point with band energies (56 atoms, 16 k-points, bands at 4 k-points): 82 s on 32 vCPUs (AMD EPYC).", "r²SCAN+SOC single point with band energies (56 atoms, 16 k-points, with a search for the band edges over many further k-points): 81 s on 16 vCPUs (AMD EPYC).", "Together these used 65 vCPU-minutes.", "Of these, the runs added for a study of the band edges with spin–orbit coupling (methods run: r²SCAN+SOC) used 22 vCPU-minutes.", "A calculation may also rest on runs that weren't added for it."]}}